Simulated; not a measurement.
{"formula": "Sc2Se3", "space_group": "Fddd", "property": "Bader charges", "method": {"name": "r²SCAN, with Bader's analysis of the density", "program": "our DFT code", "known_error": "In our tests on over 100 crystals, our DFT code's and VASP's mean charges of an element differed by 0.01 e in the median, and by about 0.3 e at most, in perchlorates, where our DFT code's match a calculation with all the electrons."}, "notes": ["A Bader charge is not an oxidation state: in a salt it's usually smaller, and in an alloy it also counts how the atoms share the space.", "Our own script averages the atoms' charges, and gives any maximum of the density on a bond between two like atoms of a non-metal or metalloid to those atoms."], "values": {"mean_charges_e": {"Sc": 1.8, "Se": -1.2}, "mean_basin_volumes_Å3": {"Sc": 10.7, "Se": 33.3}}, "structure": {"origin_choice": 2, "cell": {"a": 7.724, "b": 10.882, "c": 23.079}, "sites": [["Sc", "16g", 0.125, 0.125, 0.042], ["Sc", "16g", 0.125, 0.125, 0.3762], ["Se", "16e", 0.3703, 0.125, 0.125], ["Se", "32h", 0.1199, 0.3722, 0.2066]], "relaxed_in": "r²SCAN", "starting_structure": "a calculated one from the Materials Project"}, "ground_state": {"method": "r²SCAN", "program": "our DFT code", "energy_above_hull_meV_per_atom": 0, "magnetic_order": "none"}, "notes_on_the_results": {"notes": ["The remaining notes are on the crystal's structure and ground state.", "At its size, the gap in r²SCAN is typically 20 to 40% too narrow, by our tests, and can be under half the real one."]}, "run_times": {"this_property": ["Our DFT code, r²SCAN single point with Bader charges (20 atoms, 96 k-points): 10 s on 16 vCPUs (AMD EPYC)."]}}